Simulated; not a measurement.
{"material": "amorphous SiO₂/largely crystalline HfO₂ with an oxide layer of Ga, at 3.6×10¹⁴ cations/cm²", "family": "thinner and thicker dipole layers between amorphous silica and largely crystalline hafnia", "design": {"dopant": "Ga", "codopant": null, "share": 50, "cations": 4}, "added_cations_1e14_per_cm2": {"Ga": 3.63}, "method": "Learned potentials made this structure. NEP89 quenched the two films, and PET-MAD relaxed them, and then, with every mass set to 25 u, melted the middle of the stack at 5000 K, held it at 3200 K for 4.5 ps, cooled it to 1400 K in 9 ps and then to 100 K, and relaxed it. r²SCAN at 500 eV (PAW, Γ point, dipole correction) then relaxed it for up to 12 steps, towards 0.12 eV/Å. Atoms tagged 0 stayed where the potentials put them, and those tagged 2 moved as one body. The undoped stacks' and crystalline oxides' values were calculated beforehand in the DFT code, with the same PAW files. A threshold shift is the vacuum step of a blank, which is the same stack with a layer of HfO₂, less this stack's. The blank's layer has as many cations as this one. What HSE06 adds to the blank is taken from a blank with eight. No cell was tested for whether bonds still join the silica to the hafnia.", "check_against_measurements": "At this dose the method failed its check. With La, Al and Y, mean shifts from the blank were 0.165 V off, where predicting no shift gives 0.166, though the three came out in the measured order. From the stack with no layer, which wasn't the check's zero, they were 0.05 V off. The measured values were interpolated or scaled from other doses, and the other elements and quantities are unchecked at this one. No measured shift was compared for Ga.", "limits": "There is no silicon channel, gate metal or fixed charge, and the layer was put at the interface by hand. The potentials have no explicit long-range electrostatics. PET-MAD's energies favour large dipoles more than r²SCAN's do, so it probably exaggerates differences between layers. The slab's free faces can set its gap. The melt's height is fixed by an assumed volume for each oxide, which the added thickness mostly repeats.", "note": "This is one small glass. Its step scatters from glass to glass by 0.6 to 1.2 V, depending on the layer, so only the mean of many is a prediction. A state's shares are as the DFT code divides it among the atoms, and another division would give other shares.", "zero_of_the_shifts": "The blank only adds HfO₂ to HfO₂, which should shift nothing, yet its vacuum step lies 0.21 ± 0.05 V from that of the stack with no layer, for an unknown cause. So the zero of these shifts is unsure by about that much, and those from the blank were mostly more negative than the measured ones.", "threshold_shift_of_all_cells_V": {"mean": 0.1, "standard_error": 0.074, "cells": 126, "mean_from_the_stack_with_no_layer": 0.311}, "r2SCAN": {"vacuum_step_hafnia_less_silica_eV": -1.59, "slab_gap_eV": 4.235, "highest_filled_state_shares": {"O": 0.95, "Si": 0.0, "Hf": 0.05, "Ga": 0.0}, "lowest_empty_state_shares": {"O": 0.53, "Si": 0.03, "Hf": 0.26, "Ga": 0.18}, "threshold_shift_V": 1.265, "largest_force_left_eV_per_angstrom": 0.098, "dopants": {"Ga": {"effective_coordination_number": 3.93, "oxygen_bond_angstrom": 1.874, "share_of_its_oxygens_on_Si": 0.69, "share_of_its_oxygens_on_Hf": 0.62}}, "Si_O_Si_bridges": 40, "oxygens_on_one_Si": 16, "O_O_bonds": 0}, "structure_from_the_learned_potentials": {"cell_angstrom": [10.5, 10.5, 28.0], "elements": "O Si O O O O Si O O O Si O O O Si O O Si O Si O Si O O O Si O Si Si O Si Si O O O O Si O O O O O Si O O O O O Si Si Si Si O O O O O O O O Si O O Si Si Si O O Si O Si O Hf O O O Hf Hf Hf O O O Hf Hf O O O Hf Hf O O Hf O O O O Hf O O Hf Hf Hf O O O O O O Hf O Hf O O O O O Hf O Hf Hf O Hf O Hf O O O O O O Hf O Hf O O O O O Hf Hf O O O O O Ga O O Ga Ga Ga O O O", "tags": "1010111101100101101110101000101111011100001000010010101001000001011011002222222111221221121211111221122211222111212121212121212122112212121112111111111111", "positions_angstrom": [[8.045, 0.743, 14.037], [9.276, 6.598, 8.965], [4.351, 8.22, 11.413], [2.996, 5.014, 5.248], [7.891, 1.541, 11.494], [10.118, 0.591, 12.503], [5.54, 6.039, 13.991], [2.788, 9.211, 13.465], [1.563, 6.036, 6.979], [8.896, 6.756, 10.611], [3.466, 7.916, 12.749], [9.256, 2.443, 7.533], [2.486, 1.594, 8.973], [3.495, 4.339, 12.708], [8.118, 1.306, 7.422], [9.576, 0.385, 9.954], [2.352, 6.767, 12.41], [5.619, 5.34, 8.519], [3.886, 0.909, 11.156], [2.886, 0.385, 10.002], [0.588, 9.194, 15.432], [3.418, 9.474, 7.502], [1.894, 4.697, 10.774], [8.483, 7.932, 8.447], [10.337, 6.706, 15.544], [4.455, 5.193, 5.951], [5.246, 6.572, 5.589], [1.819, 4.564, 6.316], [8.8, 1.518, 12.868], [4.248, 5.209, 7.609], [4.695, 1.088, 12.538], [0.725, 3.653, 10.396], [3.812, 1.332, 13.915], [0.918, 2.186, 11.02], [0.328, 7.123, 8.912], [9.865, 7.945, 13.121], [0.271, 0.694, 11.019], [4.493, 7.259, 13.825], [0.644, 3.569, 8.82], [4.739, 2.2, 7.665], [10.146, 8.079, 6.538], [4.772, 8.794, 6.927], [10.012, 8.094, 14.775], [6.522, 4.073, 8.0], [7.016, 1.912, 6.388], [3.622, 9.763, 9.105], [6.17, 6.789, 8.047], [7.143, 9.698, 10.276], [5.922, 2.996, 6.909], [5.887, 7.631, 6.674], [7.946, 0.582, 10.166], [8.675, 8.676, 7.021], [5.757, 10.35, 12.658], [8.685, 10.321, 7.07], [1.542, 10.257, 10.678], [0.257, 4.085, 6.213], [2.465, 3.141, 6.837], [9.433, 0.59, 16.942], [2.119, 8.528, 7.355], [7.323, 1.287, 8.836], [10.026, 3.853, 7.666], [3.101, 0.407, 6.769], [5.366, 3.873, 5.649], [8.737, 7.099, 12.209], [0.922, 7.451, 7.418], [9.765, 4.398, 12.666], [8.79, 5.648, 12.952], [9.201, 5.213, 8.066], [2.147, 5.164, 12.316], [5.288, 5.118, 10.06], [3.167, 1.871, 7.517], [7.318, 8.254, 6.184], [9.755, 2.367, 21.222], [8.4, 9.371, 22.683], [3.149, 5.867, 22.692], [8.399, 5.866, 22.684], [9.768, 5.866, 21.215], [7.098, 4.114, 22.322], [9.767, 9.368, 21.214], [4.963, 7.402, 17.41], [4.019, 0.769, 16.93], [6.475, 0.134, 17.871], [1.853, 7.616, 22.322], [7.104, 7.617, 22.314], [3.1, 8.914, 16.554], [8.341, 0.631, 20.732], [5.95, 2.369, 22.75], [7.232, 9.481, 14.14], [5.777, 5.694, 16.736], [3.091, 4.109, 20.741], [1.402, 1.418, 15.483], [1.845, 0.619, 22.329], [4.13, 5.906, 19.184], [3.945, 9.392, 19.014], [9.684, 2.249, 19.073], [0.807, 4.713, 13.152], [5.064, 9.392, 17.045], [0.697, 2.367, 22.752], [5.62, 4.115, 20.938], [2.447, 10.234, 15.142], [3.272, 4.128, 18.644], [4.515, 5.867, 21.22], [0.372, 4.114, 20.939], [5.96, 5.872, 22.742], [8.583, 8.65, 15.299], [1.956, 2.634, 18.227], [3.104, 7.619, 20.738], [5.619, 0.621, 20.938], [4.503, 2.368, 21.229], [2.231, 5.572, 17.596], [2.957, 0.784, 18.682], [4.754, 3.996, 17.327], [5.961, 9.366, 22.744], [5.696, 9.556, 15.258], [5.63, 7.619, 20.926], [9.833, 4.192, 11.045], [7.098, 0.62, 22.321], [5.947, 2.417, 15.449], [4.515, 9.369, 21.222], [0.383, 2.01, 17.035], [3.141, 2.37, 22.71], [3.057, 7.535, 18.436], [8.342, 4.108, 20.733], [8.647, 4.069, 18.593], [0.708, 5.871, 22.746], [9.456, 9.498, 18.996], [3.149, 9.37, 22.694], [6.588, 6.544, 15.116], [0.371, 0.621, 20.939], [3.09, 0.631, 20.743], [5.635, 2.105, 17.297], [5.403, 2.618, 12.48], [1.846, 4.114, 22.328], [8.392, 2.369, 22.701], [4.817, 4.851, 14.921], [0.382, 7.618, 20.929], [7.368, 8.054, 12.503], [8.355, 7.619, 20.728], [8.316, 0.648, 18.609], [0.309, 5.958, 17.297], [1.276, 0.21, 17.918], [0.707, 9.364, 22.745], [7.385, 5.249, 17.655], [9.803, 5.722, 19.029], [1.038, 7.813, 17.984], [5.066, 4.33, 11.642], [10.095, 3.965, 17.046], [6.11, 5.408, 12.653], [4.722, 3.071, 14.276], [5.984, 8.937, 11.374], [0.071, 9.396, 17.472], [4.357, 2.298, 19.123], [9.206, 3.026, 13.326], [7.31, 2.53, 18.273]]}, "structure_after_r2SCAN": {"cell_angstrom": [10.5, 10.5, 28.0], "elements": "O Si O O O O Si O O O Si O O O Si O O Si O Si O Si O O O Si O Si Si O Si Si O O O O Si O O O O O Si O O O O O Si Si Si Si O O O O O O O O Si O O Si Si Si O O Si O Si O Hf O O O Hf Hf Hf O O O Hf Hf O O O Hf Hf O O Hf O O O O Hf O O Hf Hf Hf O O O O O O Hf O Hf O O O O O Hf O Hf Hf O Hf O Hf O O O O O O Hf O Hf O O O O O Hf Hf O O O O O Ga O O Ga Ga Ga O O O", "tags": "1010111101100101101110101000101111011100001000010010101001000001011011002222222111221221121211111221122211222111212121212121212122112212121112111111111111", "positions_angstrom": [[8.039, 0.657, 14.027], [9.276, 6.598, 8.965], [4.375, 8.09, 11.408], [2.996, 5.014, 5.248], [7.875, 1.475, 11.493], [10.098, 0.513, 12.476], [5.553, 5.855, 13.992], [2.854, 9.08, 13.477], [1.563, 6.036, 6.979], [8.902, 6.688, 10.596], [3.505, 7.781, 12.749], [9.256, 2.443, 7.533], [2.486, 1.594, 8.973], [3.492, 4.246, 12.65], [8.118, 1.306, 7.422], [9.547, 0.326, 9.929], [2.352, 6.674, 12.42], [5.619, 5.34, 8.519], [3.828, 0.841, 11.179], [2.852, 0.364, 9.992], [0.614, 8.988, 15.425], [3.418, 9.474, 7.502], [1.858, 4.649, 10.762], [8.483, 7.932, 8.447], [10.29, 6.534, 15.526], [4.455, 5.193, 5.951], [5.246, 6.572, 5.589], [1.819, 4.564, 6.316], [8.79, 1.441, 12.86], [4.248, 5.209, 7.609], [4.688, 0.978, 12.524], [0.698, 3.6, 10.393], [3.859, 1.191, 13.934], [0.891, 2.123, 10.993], [0.328, 7.123, 8.912], [9.922, 7.818, 13.084], [0.244, 0.632, 10.992], [4.523, 7.083, 13.809], [0.644, 3.569, 8.82], [4.739, 2.2, 7.665], [10.146, 8.079, 6.538], [4.772, 8.794, 6.927], [10.017, 7.93, 14.742], [6.522, 4.073, 8.0], [7.016, 1.912, 6.388], [3.622, 9.763, 9.105], [6.17, 6.789, 8.047], [7.11, 9.662, 10.234], [5.922, 2.996, 6.909], [5.887, 7.631, 6.674], [7.924, 0.538, 10.151], [8.675, 8.676, 7.021], [5.757, 10.243, 12.61], [8.685, 10.321, 7.07], [1.51, 10.202, 10.631], [0.257, 4.085, 6.213], [2.465, 3.141, 6.837], [9.438, 0.371, 16.88], [2.119, 8.528, 7.355], [7.323, 1.287, 8.836], [10.026, 3.853, 7.666], [3.101, 0.407, 6.769], [5.366, 3.873, 5.649], [8.76, 7.009, 12.194], [0.922, 7.451, 7.418], [9.759, 4.312, 12.669], [8.787, 5.566, 12.949], [9.201, 5.213, 8.066], [2.146, 5.075, 12.303], [5.287, 5.104, 10.061], [3.167, 1.871, 7.517], [7.318, 8.254, 6.184], [9.768, 2.08, 21.156], [8.414, 9.083, 22.616], [3.163, 5.579, 22.626], [8.413, 5.579, 22.617], [9.781, 5.578, 21.149], [7.112, 3.827, 22.255], [9.781, 9.08, 21.147], [4.999, 7.143, 17.378], [4.027, 0.488, 16.856], [6.494, -0.14, 17.817], [1.866, 7.329, 22.256], [7.118, 7.33, 22.247], [3.133, 8.63, 16.528], [8.355, 0.343, 20.666], [5.964, 2.081, 22.684], [7.233, 9.392, 14.084], [5.775, 5.419, 16.73], [3.105, 3.822, 20.675], [1.444, 1.224, 15.439], [1.859, 0.331, 22.263], [4.156, 5.617, 19.105], [3.968, 9.123, 18.961], [9.704, 1.976, 19.013], [0.807, 4.617, 13.146], [5.105, 9.107, 16.994], [0.711, 2.08, 22.685], [5.634, 3.827, 20.871], [2.51, 10.057, 15.171], [3.269, 3.852, 18.576], [4.529, 5.58, 21.153], [0.385, 3.827, 20.873], [5.973, 5.585, 22.676], [8.577, 8.508, 15.209], [1.963, 2.347, 18.197], [3.117, 7.332, 20.671], [5.633, 0.334, 20.871], [4.517, 2.081, 21.162], [2.225, 5.292, 17.533], [2.971, 0.507, 18.628], [4.739, 3.704, 17.261], [5.974, 9.078, 22.677], [5.692, 9.379, 15.201], [5.644, 7.331, 20.859], [9.804, 4.112, 11.05], [7.112, 0.332, 22.254], [6.034, 2.233, 15.434], [4.528, 9.081, 21.155], [0.395, 1.769, 16.978], [3.155, 2.082, 22.644], [3.078, 7.264, 18.364], [8.356, 3.82, 20.667], [8.666, 3.792, 18.53], [0.722, 5.583, 22.68], [9.483, 9.224, 18.919], [3.162, 9.082, 22.627], [6.595, 6.312, 15.14], [0.385, 0.334, 20.872], [3.104, 0.343, 20.676], [5.656, 1.831, 17.254], [5.398, 2.502, 12.462], [1.86, 3.827, 22.262], [8.405, 2.081, 22.635], [4.8, 4.656, 14.898], [0.396, 7.33, 20.862], [7.4, 7.974, 12.467], [8.368, 7.332, 20.662], [8.332, 0.385, 18.543], [0.312, 5.712, 17.24], [1.306, -0.06, 17.821], [0.721, 9.077, 22.678], [7.387, 4.964, 17.627], [9.824, 5.448, 18.97], [1.065, 7.545, 17.949], [5.064, 4.231, 11.612], [10.104, 3.716, 16.985], [6.142, 5.235, 12.66], [4.8, 2.89, 14.28], [5.988, 8.839, 11.327], [0.098, 9.121, 17.414], [4.37, 2.012, 19.058], [9.2, 2.943, 13.332], [7.314, 2.255, 18.254]]}, "run_times": ["melt and quench of 2 cells with the learned potential PET-MAD, 64 runs (154 atoms): 1,950 to 4,652 s each on 4 vCPUs (AMD EPYC, Intel Xeon).", "r²SCAN relaxation, 128 runs (154 atoms): 86 to 663 s each on 16 vCPUs (AMD EPYC, Intel Xeon).", "HSE06 single point, 4 runs (154 atoms): 330 to 685 s each on 16 vCPUs (AMD EPYC, Intel Xeon)."]}